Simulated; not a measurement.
{"material": "amorphous SiO₂/largely crystalline HfO₂ with an oxide layer of 75% Be and 25% Tb", "family": "dipole layers between amorphous silica and largely crystalline hafnia", "design": {"dopant": "Be", "codopant": "Tb", "share": 25}, "added_cations_1e14_per_cm2": {"Be": 5.44, "Tb": 1.81}, "method": "Learned potentials made this structure. NEP89 quenched the two films, and PET-MAD relaxed them, and then, with every mass set to 25 u, melted the middle of the stack at 5000 K, held it at 3200 K for 4.5 ps, cooled it to 1400 K in 9 ps and then to 100 K, and relaxed it. r²SCAN in our DFT code at 500 eV (PAW, Γ point, dipole correction) then relaxed it for up to 12 steps, towards 0.12 eV/Å. Atoms tagged 0 stayed where the potentials put them, and those tagged 2 moved as one body. The undoped stacks' and crystalline oxides' values were calculated beforehand in our DFT code, with the same PAW files. A threshold shift is the vacuum step of a blank, which is the same stack with a layer of HfO₂, less this stack's. The learned potential is poor for open 4f shells, so it melted Y in place of Tb, and only the DFT relaxation tells the two apart. There Tb is trivalent, with its 4f electrons held in the core, so their levels are left out of the gap.", "check_against_measurements": "This method missed its check: for six elements, differences between mean shifts were 0.32 V off, where 0.25 was allowed and predicting no change gives 0.44. That supports a large change's direction, and not its size. The other quantities are unchecked. No measured shift was compared for Be. No measured shift was compared for Tb.", "limits": "There is no silicon channel, gate metal or fixed charge, and the layer was put at the interface by hand. The potentials have no explicit long-range electrostatics. PET-MAD's energies favour large dipoles more than r²SCAN's do, so it probably exaggerates differences between layers. The slab's free faces can set its gap. The melt's height is fixed by an assumed volume for each oxide, which the added thickness mostly repeats.", "note": "This is one small glass. Its step scatters from glass to glass by 0.6 to 1.2 V, depending on the layer, so only the mean of many is a prediction. A state's shares are as our DFT code divides it among the atoms, and another division would give other shares.", "caution": "Some of these results are doubtful; see the notes after them.", "zero_of_the_shifts": "The blank only adds HfO₂ to HfO₂, which should shift nothing, yet its vacuum step lies 0.26 ± 0.05 V from that of the stack with no layer, for an unknown cause. So the zero of these shifts is unsure by about that much, and those from the blank were mostly more negative than the measured ones. This layer's mean shift is negative from the blank and positive from the stack with no layer, so the calculation doesn't show which way it moves a threshold.", "threshold_shift_of_all_cells_V": {"mean": -0.131, "standard_error": 0.073, "cells": 128, "mean_from_the_stack_with_no_layer": 0.133}, "r2SCAN": {"vacuum_step_hafnia_less_silica_eV": -0.743, "slab_gap_eV": 4.413, "highest_filled_state_shares": {"Si": 0.0, "O": 0.95, "Hf": 0.05, "Tb": 0.0, "Be": 0.0}, "lowest_empty_state_shares": {"Si": 0.0, "O": 0.4, "Hf": 0.59, "Tb": 0.0, "Be": 0.01}, "threshold_shift_V": -0.676, "largest_force_left_eV_per_angstrom": 0.077, "dopants": {"Be": {"effective_coordination_number": 3.37, "oxygen_bond_angstrom": 1.581, "share_of_its_oxygens_on_Si": 0.41, "share_of_its_oxygens_on_Hf": 0.65}, "Tb": {"effective_coordination_number": 5.69, "oxygen_bond_angstrom": 2.273, "share_of_its_oxygens_on_Si": 0.45, "share_of_its_oxygens_on_Hf": 0.73}}, "Si_O_Si_bridges": 40, "oxygens_on_one_Si": 16, "O_O_bonds": 0}, "structure_from_the_learned_potentials": {"cell_angstrom": [10.5, 10.5, 28.0], "elements": "Si O O Si Si Si Si O O Si Si O Si O O O O O O Si O O Si O O O O Si O Si O Si O O O O O O Si O O O Si O Si O Si Si O Si O Si Si O O Si O O O O O O O Si O Si O O O O O O O O O Hf Hf Hf O O O Hf O Hf O Hf O Hf Hf Hf O O O Hf O O Hf Hf O O Hf Hf O O O Hf O O Hf O O Hf O O O O O Hf Hf O O Hf O O Hf O O Hf Hf O O O O O O O O O O O Hf O O O O Tb O Be O O O Be Tb O Be Be O Be Be O O", "tags": "00011000001101010111011001100101111101110100111110001101111001001010101012121222221222212211211211212121112211121121212211221222211121121121112211111111111111111", "positions_angstrom": [[0.76, 0.581, 5.881], [4.452, 4.374, 8.047], [8.65, 3.185, 6.77], [4.481, 5.654, 11.094], [10.046, 5.18, 10.293], [4.683, 7.5, 6.581], [5.706, 1.906, 5.974], [0.191, 9.733, 6.588], [2.17, 0.05, 5.229], [8.631, 1.666, 6.181], [7.309, 6.518, 10.778], [4.812, 9.771, 9.499], [9.533, 9.768, 7.73], [5.074, 2.027, 19.108], [4.379, 6.017, 5.968], [1.251, 4.854, 13.76], [1.183, 1.844, 6.806], [0.751, 0.655, 11.351], [7.288, 1.719, 13.221], [6.545, 8.257, 13.128], [5.341, 3.475, 5.709], [5.249, 0.941, 16.334], [7.119, 2.995, 14.237], [3.704, 10.429, 7.484], [3.813, 7.754, 7.936], [3.382, 9.93, 15.715], [0.53, 6.422, 9.869], [9.352, 4.511, 7.374], [2.787, 3.875, 6.07], [1.08, 6.468, 13.59], [4.206, 8.718, 5.59], [0.929, 3.641, 12.748], [2.344, 8.468, 10.009], [0.238, 4.22, 11.401], [8.739, 0.069, 11.57], [5.01, 7.907, 13.439], [7.197, 1.58, 5.431], [7.085, 7.86, 11.633], [3.593, 3.448, 9.116], [6.152, 5.442, 11.303], [8.646, 0.603, 7.424], [4.723, 0.724, 13.697], [1.56, 3.396, 7.018], [2.054, 3.38, 8.563], [3.88, 8.346, 9.448], [1.79, 7.427, 14.687], [1.171, 7.627, 10.785], [1.158, 1.26, 12.783], [1.669, 6.876, 12.13], [7.62, 7.162, 7.729], [9.89, 1.242, 5.188], [4.726, 0.668, 8.514], [4.162, 0.822, 15.158], [1.501, 0.079, 13.826], [8.622, 8.436, 7.726], [10.066, 10.144, 10.84], [7.109, 6.826, 9.216], [4.066, 1.897, 9.416], [3.742, 4.404, 10.402], [9.582, 4.357, 8.97], [0.354, 4.46, 6.739], [0.032, 8.641, 11.31], [4.675, 0.869, 5.254], [4.265, 4.461, 6.423], [10.108, 10.036, 9.215], [3.661, 10.243, 5.858], [4.441, 7.106, 10.367], [8.454, 5.859, 7.145], [10.003, 6.866, 13.822], [5.608, 1.663, 7.591], [8.732, 5.816, 11.013], [6.298, 7.531, 6.842], [2.791, 4.05, 16.734], [6.572, 1.662, 22.81], [2.813, 1.743, 15.337], [5.134, 1.661, 21.284], [8.62, 6.128, 15.263], [10.389, 5.157, 21.28], [6.246, 10.41, 20.997], [9.017, 5.156, 22.748], [3.72, 6.917, 20.805], [10.384, 1.661, 21.281], [0.569, 2.771, 16.604], [5.132, 8.663, 21.29], [3.718, 10.414, 20.802], [7.719, 10.41, 22.382], [8.978, 3.401, 20.797], [2.641, 7.101, 18.891], [7.722, 6.909, 22.382], [7.723, 3.406, 22.38], [9.296, 0.205, 14.308], [7.738, 2.469, 15.666], [3.761, 8.666, 22.762], [0.89, 4.653, 17.556], [9.875, 4.965, 19.028], [8.972, 6.911, 20.797], [4.696, 9.903, 17.814], [5.94, 6.96, 18.103], [1.32, 8.662, 22.809], [2.298, 5.004, 19.079], [2.469, 6.911, 22.386], [6.495, 2.145, 17.577], [6.255, 3.41, 20.989], [7.554, 6.129, 17.116], [0.938, 6.775, 17.852], [9.613, 1.555, 15.774], [1.006, 3.409, 20.989], [6.578, 5.157, 22.81], [8.413, 10.065, 18.816], [3.861, 6.773, 17.463], [0.037, 2.4, 13.479], [2.471, 3.409, 22.383], [10.34, 1.308, 19.211], [10.181, 8.856, 19.019], [0.998, 6.911, 20.996], [2.646, 9.218, 18.437], [0.996, 10.412, 20.996], [9.347, 7.035, 18.136], [2.467, 10.412, 22.386], [9.013, 8.661, 22.752], [9.995, 5.246, 16.309], [5.712, 5.418, 13.697], [3.762, 1.662, 22.758], [3.727, 3.408, 20.801], [3.871, 3.638, 18.667], [6.247, 6.912, 20.998], [1.326, 5.158, 22.809], [10.383, 8.662, 21.282], [5.138, 5.158, 21.285], [9.305, 7.859, 16.273], [7.996, 2.982, 18.382], [6.54, 0.167, 18.343], [8.969, 10.412, 20.795], [5.154, 5.246, 19.169], [2.553, 1.758, 18.043], [6.573, 8.66, 22.812], [0.814, 0.049, 16.335], [8.842, 0.435, 17.121], [1.32, 1.664, 22.811], [7.69, 8.167, 18.664], [1.264, 0.258, 18.351], [4.703, 5.656, 15.335], [3.766, 5.16, 22.754], [9.012, 1.656, 22.755], [2.13, 2.561, 12.438], [3.88, 7.731, 15.302], [5.066, 8.475, 19.216], [8.885, 3.73, 19.267], [5.569, 3.451, 14.155], [6.972, 9.793, 13.367], [7.778, 4.514, 14.047], [6.153, 0.613, 13.338], [10.466, 8.941, 14.82], [7.181, 7.058, 14.084], [8.315, 0.328, 13.029], [2.197, 2.512, 16.574], [4.051, 5.535, 12.624], [4.242, 4.416, 16.132], [2.005, 0.309, 15.315], [5.51, 8.494, 16.708], [5.197, 3.626, 17.053]]}, "structure_after_r2SCAN": {"cell_angstrom": [10.5, 10.5, 28.0], "elements": "Si O O Si Si Si Si O O Si Si O Si O O O O O O Si O O Si O O O O Si O Si O Si O O O O O O Si O O O Si O Si O Si Si O Si O Si Si O O Si O O O O O O O Si O Si O O O O O O O O O Hf Hf Hf O O O Hf O Hf O Hf O Hf Hf Hf O O O Hf O O Hf Hf O O Hf Hf O O O Hf O O Hf O O Hf O O O O O Hf Hf O O Hf O O Hf O O Hf Hf O O O O O O O O O O O Hf O O O O Tb O Be O O O Be Tb O Be Be O Be Be O O", "tags": "00011000001101010111011001100101111101110100111110001101111001001010101012121222221222212211211211212121112211121121212211221222211121121121112211111111111111111", "positions_angstrom": [[0.76, 0.581, 5.881], [4.452, 4.374, 8.047], [8.65, 3.185, 6.77], [4.533, 5.695, 11.112], [10.105, 5.213, 10.252], [4.683, 7.5, 6.581], [5.706, 1.906, 5.974], [0.191, 9.733, 6.588], [2.17, 0.05, 5.229], [8.631, 1.666, 6.181], [7.396, 6.552, 10.75], [4.856, 9.776, 9.474], [9.533, 9.768, 7.73], [5.4, 2.206, 19.0], [4.379, 6.017, 5.968], [1.477, 4.89, 13.659], [1.183, 1.844, 6.806], [0.948, 0.682, 11.228], [7.539, 1.82, 13.153], [6.774, 8.349, 13.05], [5.341, 3.475, 5.709], [5.524, 1.118, 16.204], [7.394, 3.105, 14.158], [3.704, 10.429, 7.484], [3.813, 7.754, 7.936], [3.659, 10.083, 15.576], [0.535, 6.489, 9.796], [9.352, 4.511, 7.374], [2.787, 3.875, 6.07], [1.302, 6.503, 13.497], [4.206, 8.718, 5.59], [1.139, 3.7, 12.63], [2.376, 8.519, 9.947], [0.375, 4.281, 11.325], [8.92, 0.2, 11.513], [5.242, 7.975, 13.333], [7.197, 1.58, 5.431], [7.262, 7.942, 11.539], [3.596, 3.467, 9.133], [6.226, 5.508, 11.289], [8.646, 0.603, 7.424], [4.974, 0.863, 13.559], [1.56, 3.396, 7.018], [2.054, 3.38, 8.563], [3.918, 8.363, 9.437], [2.052, 7.469, 14.554], [1.229, 7.659, 10.722], [1.395, 1.324, 12.632], [1.822, 6.871, 11.999], [7.62, 7.162, 7.729], [9.89, 1.242, 5.188], [4.726, 0.668, 8.514], [4.436, 0.98, 15.029], [1.793, 0.174, 13.681], [8.622, 8.436, 7.726], [10.217, 10.193, 10.796], [7.115, 6.807, 9.198], [4.068, 1.91, 9.41], [3.781, 4.45, 10.406], [9.582, 4.357, 8.97], [0.354, 4.46, 6.739], [0.142, 8.693, 11.325], [4.675, 0.869, 5.254], [4.265, 4.461, 6.423], [10.175, 10.016, 9.182], [3.661, 10.243, 5.858], [4.475, 7.14, 10.372], [8.454, 5.859, 7.145], [10.241, 6.937, 13.725], [5.608, 1.663, 7.591], [8.801, 5.826, 10.999], [6.298, 7.531, 6.842], [3.114, 4.185, 16.617], [6.92, 1.864, 22.686], [3.078, 1.89, 15.189], [5.482, 1.863, 21.16], [8.874, 6.235, 15.202], [10.737, 5.358, 21.156], [6.594, 10.612, 20.873], [9.365, 5.357, 22.624], [4.068, 7.118, 20.68], [10.732, 1.862, 21.157], [0.886, 2.908, 16.502], [5.479, 8.864, 21.166], [4.066, 10.616, 20.678], [8.067, 10.611, 22.258], [9.326, 3.603, 20.672], [2.941, 7.259, 18.795], [8.07, 7.111, 22.258], [8.07, 3.608, 22.256], [9.554, 0.302, 14.214], [8.051, 2.587, 15.567], [4.109, 8.868, 22.638], [1.201, 4.807, 17.421], [10.183, 5.137, 18.886], [9.32, 7.113, 20.673], [4.976, 10.084, 17.7], [6.248, 7.156, 17.981], [1.668, 8.863, 22.685], [2.606, 5.164, 18.955], [2.817, 7.113, 22.262], [6.816, 2.298, 17.457], [6.603, 3.611, 20.865], [7.875, 6.27, 17.044], [1.245, 6.944, 17.736], [9.939, 1.674, 15.663], [1.354, 3.61, 20.865], [6.926, 5.359, 22.686], [8.692, 10.241, 18.72], [4.149, 6.952, 17.362], [0.286, 2.451, 13.375], [2.819, 3.611, 22.259], [10.714, 1.539, 19.097], [10.499, 9.058, 18.896], [1.346, 7.113, 20.872], [2.953, 9.38, 18.334], [1.344, 10.614, 20.872], [9.673, 7.217, 18.046], [2.815, 10.614, 22.262], [9.361, 8.863, 22.628], [10.332, 5.376, 16.139], [5.952, 5.514, 13.617], [4.11, 1.863, 22.634], [4.075, 3.609, 20.676], [4.208, 3.816, 18.554], [6.595, 7.114, 20.874], [1.673, 5.36, 22.685], [10.731, 8.864, 21.158], [5.486, 5.36, 21.161], [9.596, 7.982, 16.167], [8.32, 3.107, 18.292], [6.838, 0.337, 18.212], [9.316, 10.614, 20.671], [5.468, 5.442, 19.048], [2.904, 1.857, 17.882], [6.921, 8.862, 22.688], [1.105, 0.183, 16.187], [9.178, 0.578, 17.032], [1.668, 1.866, 22.686], [8.005, 8.349, 18.546], [1.559, 0.41, 18.221], [5.037, 5.803, 15.286], [4.114, 5.362, 22.63], [9.36, 1.858, 22.631], [2.328, 2.637, 12.235], [4.121, 7.861, 15.217], [5.399, 8.669, 19.096], [9.218, 3.892, 19.145], [5.837, 3.554, 14.111], [7.197, 9.881, 13.298], [8.042, 4.619, 13.954], [6.405, 0.716, 13.238], [10.747, 9.035, 14.682], [7.433, 7.155, 13.988], [8.552, 0.444, 12.984], [2.511, 2.648, 16.463], [4.19, 5.574, 12.662], [4.561, 4.544, 16.031], [2.291, 0.442, 15.172], [5.794, 8.667, 16.592], [5.535, 3.793, 16.953]]}, "notes_on_the_results": {"known_limit": "Where our DFT code holds a lanthanide's 4f shell in the core, it uses pslibrary's PAW files with an added f projector. That projector was set by agreement with VASP, so a repeat in VASP isn't wholly independent. "}, "run_times": ["melt and quench of 2 cells with the learned potential PET-MAD, 64 runs (161 atoms): 2,638 to 6,477 s each on 4 vCPUs (AMD EPYC, Intel Xeon).", "r²SCAN relaxation in our DFT code, 128 runs (161 atoms): 132 to 972 s each on 16 vCPUs (AMD EPYC, Intel Xeon).", "HSE06 single point in our DFT code, 4 runs (161 atoms): 801 to 875 s each on 16 vCPUs (AMD EPYC, Intel Xeon)."]}